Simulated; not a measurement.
{"material": "Pm-3m ScAl₃(110) on Fm-3m Co₂FeAl(110)", "family": "joints between two conductors", "design": {"substrate": "Co2FeAl", "film": "ScAl3", "fit": 1}, "method": "One abrupt interface between two stoichiometric slabs in vacuum, at 0 K, with the film strained to the substrate. Indices are on the axes of each space group's standard setting. Each crystal was relaxed beforehand in r²SCAN+rVV10 in VASP. The learned potential PET-MAD ranked its faces and endings, and with D3 chose the arrangement, and but for magnetic metals and some other magnets set the film's thinning and inner displacements and each slab's far face, which DFT holds as they are. r²SCAN+rVV10 in our DFT code (PAW, 480 eV, dipole correction) relaxed up to 6 Å on each side of the interface, and the same atoms of each slab alone, for up to three pairs of endings. The values are those of the pair with the highest work of separation less the cost of its two cuts, which is the potential's less what the bare slabs gain in DFT.", "check_against_measurements": {"summary": "The works were compared with published values for 30 pairs. The 6 pairs of solid elements, whose values rest on estimated surface energies, were 0.27 J/m² off (root mean square), but the 24 of a metal on a carbide, nitride or boride, mostly measured as liquid drops and then raised by 28% (the median by which the solid metals' calculated surface energies exceed their liquids' measured surface tensions), were 1.3 J/m² too high on average, and their differences hardly beat predicting none (1.15 against 1.26 J/m²). The work functions of 41 faces, nearly all of elements, were 0.31 eV off, and 0.11 eV too low on average. Works between other compounds, and the distance, are unchecked. About a fifth of the library was added after this comparison: most of its magnets, ordered alloys and semimetals, every crystal of over 24 atoms, and those with Pr, Nd or a noble gas.", "properties": {"work of separation": {"bar": "missed, with an error in a change of 1.18 J/m², against a bar of 0.45 and 1.44 for predicting no change", "least_change_taken_as_resolved": "1.45 J/m²"}, "contact potential": {"bar": "missed, with an error in a change of 0.41 eV, against a bar of 0.30 and 0.82 for predicting no change", "least_change_taken_as_resolved": "0.45 eV"}}}, "warnings": ["Nothing tests how far the two crystals would react in time, or whether this interface could be grown. Other faces, endings or oxygen contents can give very different values."], "substrate": {"formula": "Co2FeAl", "space_group": "Fm-3m", "lattice_lengths_A": [5.644, 5.644, 5.644], "face": "(110)", "cells_in_the_ending": 1, "outer_planes_before_relaxing": "Co₂FeAl, Co₂FeAl at 2.0 Å", "on_the_relaxed_bare_face": "each element's outermost atom lies at a depth of 0.0 Å for Al, 0.1 Å for Co and 0.1 Å for Fe", "bare_work_function_eV": 4.85}, "film": {"formula": "ScAl3", "space_group": "Pm-3m", "lattice_lengths_A": [4.079, 4.079, 4.079], "face": "(110)", "cells_in_the_ending": 1, "outer_planes_before_relaxing": "Al₂, ScAl at 1.4 Å, Al₂ at 2.9 Å", "on_the_relaxed_bare_face": "each element's outermost atom lies at a depth of 0.0 Å for Al and 1.5 Å for Sc", "note": "The lattice lengths are the unstrained crystal's, and the bare levels the strained film's.", "bare_work_function_eV": 4.1}, "fit": "1 cell of ScAl₃(110) on 1 of Co₂FeAl(110), with [001] along [1-10], in 22.5 Å² and 40 atoms; the film is strained by −2.2% and −2.2% in the plane and +1.3% along its normal", "values": {"work_of_separation_J_per_m2": 3.77, "shortest_distance_across_A": 2.36, "contact_potential_eV": -0.75}, "standard_errors": {"work_of_separation_J_per_m2": 0.2, "contact_potential_eV": 0.3, "shortest_distance_across_A": 0.05}, "definitions": {"work_of_separation_J_per_m2": "The energy to part the interface into two relaxed slabs, with the film still strained.", "shortest_distance_across_A": "The shortest distance between an atom of the substrate and one of the film.", "contact_potential_eV": "The film's work function less the substrate's, on the bare faces that join.", "standard_errors": "Rough allowances for tied endings, a field in a slab, charge in r²SCAN's bands or a semimetal's gap on the k-mesh. They aren't statistical, and leave out the method's own error."}, "search": ["the learned potential PET-MAD, with D3's dispersion, relaxed 32 placings of 2 pairs of endings, and has a work of separation of 3.60 J/m² for this one", "Co₂FeAl ends, before relaxing and in one cell of its face, in Co₂FeAl, Co₂FeAl at 2.0 Å", "ScAl₃ ends, before relaxing and in one cell of its face, in Al₂, ScAl at 1.4 Å, Al₂ at 2.9 Å", "the potential has no spin, and was given Ni in place of Co and Cr in place of Fe", "in the search, ferromagnetic Co₂FeAl kept its bulk's structure throughout"], "other_endings": ["in the same DFT with ScAl₃ ending in ScAl, Al₂ at 1.4 Å, ScAl at 2.9 Å, which ranks 0.40 J/m² behind: contact potential −1.35 eV and work of separation 3.38 J/m², with a bare work function of 3.50 eV for ScAl₃ and Al–Co nearest across (its joined cell's furthest atom, of Al, moved 0.12 Å)", "another pair of endings ties with the first, in this ranking or in the potential's alone, so its values could have come first"], "bonding": "shortest distance across 2.36 Å (Al–Co, the film's atom first); contacts within 1.17 times their covalent radii and 0.7 Å of both atoms' shortest: Al–Co 17.8 per nm² at 2.36–2.39 Å, Al–Fe 8.9 per nm² at 2.71 Å, Al–Al 8.9 per nm² at 2.73 Å", "structure": {"cell_A": [[3.991, 0.0, 0.0], [0.0, 5.644, 0.0], [0.0, 0.0, 35.84]], "symbols": "Co Co Fe Al Co Co Fe Al Co Co Fe Al Co Co Fe Al Co Co Fe Al Co Co Fe Al Sc Al Al Al Sc Al Al Al Sc Al Al Al Sc Al Al Al", "substrate_atoms": 24, "positions_from_the_learned_potential_A": [[0.0, 4.23, 6.92], [0.0, 1.41, 6.92], [2.0, 2.82, 6.92], [2.0, 0.0, 6.92], [2.0, 1.41, 8.92], [2.0, 4.23, 8.92], [0.0, 0.0, 8.92], [0.0, 2.82, 8.92], [0.0, 4.23, 10.91], [0.0, 1.41, 10.91], [2.0, 2.82, 10.91], [2.0, 0.0, 10.91], [2.0, 1.41, 12.91], [2.0, 4.23, 12.91], [0.0, 0.0, 12.91], [0.0, 2.82, 12.91], [0.0, 4.23, 14.9], [0.0, 1.41, 14.9], [2.0, 2.82, 14.9], [2.0, 0.0, 14.9], [2.0, 1.41, 16.9], [2.0, 4.23, 16.9], [0.0, 0.0, 16.9], [0.0, 2.82, 16.9], [0.0, 1.42, 28.92], [0.0, 4.25, 28.87], [2.0, 0.01, 27.46], [2.0, 2.84, 27.46], [0.0, 4.24, 25.9], [0.0, 1.42, 25.98], [2.0, 2.82, 24.5], [2.0, 0.02, 24.51], [0.0, 1.42, 23.04], [3.99, 4.24, 23.04], [2.0, 0.03, 21.57], [2.0, 2.81, 21.59], [3.99, 4.24, 20.18], [0.0, 1.42, 19.99], [2.0, 2.79, 18.81], [2.0, 0.02, 18.77]], "relaxed_positions_A": [[0.0, 4.23, 6.92], [0.0, 1.41, 6.92], [2.0, 2.82, 6.92], [2.0, 0.0, 6.92], [2.0, 1.41, 8.92], [2.0, 4.23, 8.92], [0.0, 0.0, 8.92], [0.0, 2.82, 8.92], [0.0, 4.23, 10.91], [0.0, 1.41, 10.91], [2.0, 2.82, 10.91], [2.0, 0.0, 10.91], [2.0, 1.41, 12.91], [2.0, 4.23, 12.91], [-0.0, -0.0, 12.91], [-0.0, 2.82, 12.91], [0.0, 4.23, 14.94], [0.0, 1.4, 14.92], [2.0, 2.83, 14.88], [2.0, -0.02, 14.89], [2.0, 1.41, 16.81], [2.0, 4.23, 16.94], [-0.0, 0.02, 16.94], [-0.0, 2.81, 16.94], [-0.0, 1.42, 28.96], [0.0, 4.24, 28.91], [2.0, -0.0, 27.51], [2.0, 2.83, 27.5], [0.0, 4.23, 25.95], [-0.0, 1.41, 26.03], [2.0, 2.81, 24.55], [2.0, 0.01, 24.55], [0.0, 1.41, 23.08], [3.99, 4.23, 23.05], [2.0, 0.02, 21.59], [2.0, 2.81, 21.6], [3.99, 4.24, 20.13], [0.0, 1.41, 20.09], [2.0, 2.75, 18.8], [2.0, 0.07, 18.77]], "largest_force_eV_per_A": 0.026}, "run_times": ["structure search with the learned potential PET-MAD and D3 (40 atoms): 86 s on 16 vCPUs (AMD EPYC).", "r²SCAN+rVV10 relaxation of a slab in our DFT code, 5 runs (16 to 40 atoms): 16 to 677 s each on 16 vCPUs (AMD EPYC).", "r²SCAN+rVV10 single point of a slab in our DFT code, 5 runs (16 to 40 atoms): 7 to 103 s each on 16 vCPUs (AMD EPYC, Intel Xeon)."]}